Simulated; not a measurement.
{"formula": "LaCrSbO6", "space_group": "Cc", "property": "lattice thermal conductivity", "of": {"temperature_K": 600}, "method": {"name": "the phonons' Boltzmann equation with three-phonon, four-phonon and isotope scattering but none by spins, and wave-like tunnelling between branches, on forces from r²SCAN+U", "program": "The DFT code, phono3py 4.13 and FourPhonon 1.3, with our own scripts for the force constants", "known_error": "In our test of r²SCAN near 300 K on 7 crystals with such strongly damped phonons, it was typically a factor of 1.4 from the measured value, and mostly too low. None of those was a metal or a magnet, or held hydrogen."}, "notes": ["The crystal is taken as perfectly ordered, and any mixing of its elements on one kind of site, as in a solid solution, would usually lower the conductivity, and greatly if their masses differ widely.", "The conductivity is a mean over directions, for the perfect lattice as it is at 0 K, whether or not that survives to this temperature.", "The force constants were fitted to the forces in 70 randomly displaced supercells, with Born charges found by perturbation theory with PBEsol+U, on the crystal as relaxed in that, with a U of 2.8 eV on Cr.", "The forces are those of the antiferromagnetic state that was calculated, at 0 K. Heat that the spins carry is left out, and so is their scattering of phonons. That scattering would lower the lattice's part, above all where the spins are disordered. In our test at 300 K, MnF₂, MnO and MnTe, and NiO and Fe₂O₃ with a U, came out at 0.7 to 1.4 times their measured conductivities, but Cr₂O₃ at 3.4 times.", "The strongest bonds set the cubic forces' share, which says little of a loosely held atom.", "The carriers' medians are weighted by the heat that each mode carries, and that of the free path needn't be the product of the other two. These medians follow whichever modes still carry the heat, so more scattering can raise them.", "Branches are counted from the lowest at each wavevector.", "The phonons' mesh has 450 wavevectors, and a listed mode's share of the heat is that of all its equivalent wavevectors together. The modes nearest Γ also stand for the longer waves that the mesh misses, so their shares, and those of the lowest frequencies, depend on the mesh.", "Tunnelling between branches is in the conductivity, and is left out of the shares of the heat and of the medians.", "The heat capacity and the diffusivity too are the vibrations' alone.", "Wavevectors q are in the reciprocal axes of the conventional cell.", "The values leave out spin–orbit coupling.", "The remaining notes are on the crystal's structure and ground state.", "In our tests on oxides, the gap in r²SCAN with a U missed measured ones by 0.5 eV on average, and was about as often too wide as too narrow.", "r²SCAN+U can choose the wrong magnetic order, or give one to a crystal that really has none.", "With a U, an order of the d orbitals can distort a crystal far more than it really does."], "caution": "Some of these results are doubtful; see the notes after them.", "values": {"conductivity_W_per_m_K": 2.5, "conductivity_by_axis_W_per_m_K": {"a": 2.7, "b": 2.6, "c": 2.2}, "isotopically_pure_conductivity_W_per_m_K": 2.5, "conductivity_in_100_nm_grains_W_per_m_K": 2.1, "conductivity_by_axis_within_one_100_nm_grain_W_per_m_K": {"a": 2.4, "b": 2.3, "c": 1.8}, "frequency_below_which_heat_is_carried_in_100_nm_grains_cm-1": {"50%": 68, "90%": 282}, "percent_of_heat_by_the_lowest_three_branches_in_100_nm_grains": 57, "lattice_thermal_diffusivity_mm2_per_s": 0.87, "isochoric_heat_capacity_MJ_per_m3_K": 2.86, "heat_carriers": {"median_free_path_nm": 9.1, "median_speed_km_per_s": 2.9, "median_lifetime_ps": 3.4, "percent_of_heat_capacity_that_carries_half_the_heat": 0.94}, "frequency_below_which_heat_is_carried_cm-1": {"50%": 60, "90%": 222}, "percent_of_heat_by_frequency_cm-1": {"0 to 50": 39, "50 to 100": 36, "100 to 150": 7, "150 to 200": 7, "200 to 250": 1, "250 to 300": 2, "300 to 350": 3, "over 350": 4}, "percent_of_heat_by_branch": {"1": 19, "2": 23, "3": 21, "4": 7, "5": 5, "6": 3, "7 to 54": 22}, "modes_that_carry_the_most_heat": [{"branch": 3, "at": "q = (0, 0, 1/5)", "equivalent_wavevectors": 2, "frequency_cm-1": 36, "speed_km_per_s": 5.5, "lifetime_ps": 23, "percent_of_heat": 4.3}, {"branch": 3, "at": "q = (0, 1/5, 0)", "equivalent_wavevectors": 2, "frequency_cm-1": 50, "speed_km_per_s": 6.4, "lifetime_ps": 10, "percent_of_heat": 3.3}, {"branch": 3, "at": "q = (1/9, 0, 0)", "equivalent_wavevectors": 2, "frequency_cm-1": 48, "speed_km_per_s": 6.4, "lifetime_ps": 8.9, "percent_of_heat": 2.8}, {"branch": 2, "at": "q = (1/9, 0, 0)", "equivalent_wavevectors": 2, "frequency_cm-1": 26, "speed_km_per_s": 3.7, "lifetime_ps": 23, "percent_of_heat": 2.4}, {"branch": 1, "at": "q = (0, 1/5, 1/5)", "equivalent_wavevectors": 4, "frequency_cm-1": 31, "speed_km_per_s": 3.2, "lifetime_ps": 17, "percent_of_heat": 2.2}, {"branch": 2, "at": "q = (0, 1/5, 1/5)", "equivalent_wavevectors": 4, "frequency_cm-1": 32, "speed_km_per_s": 3.7, "lifetime_ps": 12, "percent_of_heat": 2.1}, {"branch": 2, "at": "q = (1/9, 0, −1/5)", "equivalent_wavevectors": 2, "frequency_cm-1": 28, "speed_km_per_s": 3.4, "lifetime_ps": 29, "percent_of_heat": 2.0}, {"branch": 3, "at": "q = (0, 1/5, 1/5)", "equivalent_wavevectors": 4, "frequency_cm-1": 60, "speed_km_per_s": 5.8, "lifetime_ps": 4.7, "percent_of_heat": 2.0}], "heat_capacity_weighted_anharmonic_linewidth_percent_of_frequency": 4.0, "cubic_forces_at_classical_thermal_displacements_percent_of_harmonic": 21, "four_phonon_percent_of_heat_carrying_phonons_scattering": 9, "tunnelling_percent_of_conductivity": 22}, "structure": {"cell": {"a": 5.131, "b": 8.992, "c": 10.411, "beta": 90.74}, "sites": [["La", "4a", 0, 0.0049, 0], ["Cr", "4a", 0.0004, 0.3355, 0.2501], ["Sb", "4a", 0.0109, 0.3356, 0.75], ["O", "4a", 0.1355, 0.4978, 0.1439], ["O", "4a", 0.1896, 0.1875, 0.1474], ["O", "4a", 0.2118, 0.1878, 0.6447], ["O", "4a", 0.322, 0.3127, 0.3525], ["O", "4a", 0.3288, 0.3145, 0.8561], ["O", "4a", 0.3933, 0.0109, 0.8548]], "relaxed_in": "r²SCAN+U (U = 1 eV on Cr)", "starting_structure": "a calculated one from the Alexandria database"}, "ground_state": {"method": "r²SCAN+U", "program": "dft", "energy_above_hull_meV_per_atom": 22, "magnetic_order": "antiferromagnetic"}, "notes_on_the_results": {"notes": ["The conductivity would be 8% higher without four-phonon scattering, and unchanged in the relaxation-time approximation.", "Our own correction for the longest sound waves, which phono3py's mesh samples poorly, gives 11% of the conductivity.", "The grains' walls are taken to scatter every phonon. The conductivity in grains includes 0.56 W/(m K) of tunnelling, which was calculated again with the walls' scattering added to the modes' widths. The values by axis within one grain include tunnelling.", "Tunnelling isn't calculated again for the mean values without four-phonon scattering and with one isotope of each element, but is held at 0.56 W/(m K).", "By the fitted force constants, the lowest optical mode at Γ is 80 cm⁻¹, moving the atoms mostly along a, with 35% of its kinetic energy on Sb, 27% on La, 25% on O and 13% on Cr; and the lowest mode of the waves that double the cell, at q = (1/2, 1/2, 0), is 17 cm⁻¹, with 57% of its kinetic energy on La, 19% on Sb and 18% on O. Under 40 cm⁻¹ the fit can be off by tens of cm⁻¹, and can hide a weak instability. A mode can be low because its atoms are heavy, so these shares needn't show which atom is held most loosely.", "At 600 K its phonons are strongly damped. Heat then also shifts their frequencies, which is left out, and can change the value by a third or more.", "A separate calculation of its harmonic spectrum, by frozen waves, found no imaginary mode at its own wavevectors.", "The remaining notes are on the crystal's structure and ground state.", "The crystal's relaxation began in space group P-31c with 18 atoms in the primitive cell, and didn't keep that symmetry.", "Learned potentials relaxed some other structures of this formula and put them higher, and DFT didn't calculate them, so one may still be lower."]}, "run_times": {"this_property": ["Drawing of randomly displaced supercells: 5 s on 4 vCPUs (AMD EPYC).", "r²SCAN+U single point, 74 runs (spin-polarised): from 67 s (108 atoms, 8 k-points) to 11 min (180 atoms, 2×2×2 k-mesh) on 16 vCPUs (AMD EPYC), summing to 4.3 h.", "PBEsol+U single point, 2 runs (36 atoms, 24 k-points, spin-polarised): 36 to 40 s each on 4 vCPUs (AMD EPYC).", "PBEsol+U search for the lowest filling of the orbitals (36 atoms, 6 k-points, spin-polarised, light settings): 2.5 min on 4 vCPUs (AMD EPYC).", "PBEsol+U relaxation, 2 runs (36 atoms, spin-polarised): 62 s (24 k-points, 11 steps) and 77 s (90 k-points, 2 steps) on 16 vCPUs (AMD EPYC).", "PBEsol+U single point with band energies, 2 runs (36 atoms, 90 k-points, spin-polarised): 61 s (bands at 10 k-points) and 1.8 min (bands at 75 k-points) on 16 vCPUs (AMD EPYC).", "PBEsol+U DFPT permittivity and Born charges with their ground state (36 atoms, 54 k-points, further k-points of its own for the field's response, spin-polarised): 3.9 min on 16 vCPUs (AMD EPYC).", "phono3py and FourPhonon, phonon Boltzmann transport with three-phonon scattering and randomly sampled four-phonon processes, after a fit of force constants to given forces (18 atoms, 450 three-phonon q-points): 12 min on 16 vCPUs (Intel Xeon).", "Together these used 74 vCPU-hours."]}}